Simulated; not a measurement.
{"formula": "Ba2YMnO6", "space_group": "Fm-3m", "property": "magnetocrystalline anisotropy and orbital moments", "method": {"name": "r²SCAN with spin–orbit coupling, by second variation with a local stand-in for r²SCAN's exchange–correlation kernel in the spins' response", "program": "dft", "known_error": "On 20 ferromagnetic metals in our tests, given their measured structures and orders, it had the measured easy direction for 15 and the anisotropy constant within a factor of two for 10, but another order can reverse its sign."}, "notes": ["The finest k-mesh has 343 points, with 87 empty bands and a smearing of 0.1 eV.", "By its cubic symmetry the crystal has no anisotropy of second order.", "The remaining notes are on the crystal's structure and ground state.", "r²SCAN+U can choose the wrong magnetic order, or give one to a crystal that really has none."], "caution": "The crystal's structure or ground state is in some doubt; see the notes after the results.", "values": {"anisotropy_constant_MJ_per_m3": null}, "structure": {"cell": {"a": 8.267}, "sites": [["Ba", "8c", 0.25, 0.25, 0.25], ["Y", "4a", 0, 0, 0], ["Mn", "4b", 0.5, 0.5, 0.5], ["O", "24e", 0.2693, 0, 0]], "relaxed_in": "r²SCAN+U (U = 1.7 eV on Mn)", "starting_structure": "a calculated one from the Alexandria database"}, "ground_state": {"method": "r²SCAN+U", "program": "dft", "energy_above_hull_meV_per_atom": 53, "magnetic_order": "ferromagnetic"}, "notes_on_the_results": {"notes": ["None of the figures below is given as a value, since it is an oxide or a halide that comes out as a metal, which is often false and then spoils the anisotropy.", "Spin–orbit coupling is added to the collinear state by second variation. In r²SCAN the spin moments within atomic spheres are Mn 2.42, O 0.16 μB. This calculation leaves out the U, so its moments and gap differ from the ground state's. The net spin moment gives μ₀M = 0.32 T.", "Orbital moments within atomic spheres, in second variation, with the spins along a, and positive where parallel to the atom's spin: Mn −0.021 μB.", "The remaining notes are on the crystal's structure and ground state.", "The Mn ions lie on a symmetry axis and, by a rough count from the net moment, may have their d level partly filled. Uniform strains that split it led to no clearly lower state, but no run started from a Jahn–Teller distortion that alternates from ion to ion. So r²SCAN+U could have missed a gap that needs such a distortion, or an order of the orbitals or charges.", "The crystal comes out as a metal with its U, which suits insulators: a U favours moments, and an order of charges or orbitals that would open a gap can be missed."]}, "run_times": {"this_property": ["r²SCAN single point with force-theorem magnetic anisotropy (10 atoms, 7×7×7 k-mesh, spin-polarised): 55 s on 4 vCPUs (Intel Xeon)."]}}